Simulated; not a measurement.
{"title": "Selective deposition: H₂ [hydrogen] on what WF₆ [tungsten hexafluoride] leaves on TiN(111), with a full layer of O in the places of the next N, and H on one O in three", "notation": "A star marks what is bound to the surface. Where an atom is called the face's, it may be the fragment's.", "series": [{"series": "Selective deposition: H₂ [hydrogen] on what WF₆ [tungsten hexafluoride] leaves on each surface", "what_changes": "the surface"}, {"series": "Selective deposition: H₂ [hydrogen] on what each precursor leaves on TiN(111), with a full layer of O in the places of the next N, and H on one O in three", "what_changes": "the precursor"}, {"series": "Selective deposition: each co-reactant on what WF₆ [tungsten hexafluoride] leaves on TiN(111), with a full layer of O in the places of the next N, and H on one O in three", "what_changes": "the co-reactant"}], "method": {"slab": "The slab was cut from the bulk crystal, with 7 atomic layers, of which 4 are Ti. The lowest 3 are held at the bulk's places. A held layer of O covers its back. It carries the product of the fastest first reaction that was found, O–H* + WF₆ → O–WF₅* + HF. For this record DFT relaxed all but the 48 held atoms of the slab's 117 (Ti₄₈WN₃₆H₃O₂₄F₅), in a periodic cell of 10.35 by 10.35 Å at 120° (0.93 nm²) that is 30 Å high.", "dft": "Plane-wave PAW DFT, with a cutoff of 570 eV (around which the plane waves fade out), a 3×3 mesh of k-points shifted from Γ by 0.5 and 0.5 of a step, Gaussian smearing of 0.2 eV and a dipole correction. Each gas is one molecule in a box, at the same cutoff. Structures were converged on r²SCAN+rVV10's own forces, to 0.03 eV/Å unless a doubt says otherwise, by our optimiser, in which a learned potential only chooses the next point. Each energy is then a single point with a search for lower electronic states, magnetic ones included. The values in optB88-vdW, rev-vdW-DF2 and RPBE are such single points on r²SCAN+rVV10's structures, and not those methods' own minima or saddles. RPBE has no dispersion term, so can put a state that dispersion binds, as it does a large adsorbed molecule, far too high.", "search_for_poses": "The bound state is the lowest unreacted one that the searches for reactions met, so only places near the reacting sites were tried.", "search_for_reactions": "The sorts of reaction were chosen by rule, from the molecule's groups and the face's sites. Each was searched with the potential PET-MAD (PET-MAD-S 1.6, learned from r²SCAN without spin), with D3(BJ) added, from many docked starts at a few sites of each kind, by climbing from half-made bonds and by driving them. DFT followed the likeliest paths of the likeliest sorts, going by their tops and by how firmly their products are held. A product is its own path's, and a lower one may lie at another site. A saddle has a negative curvature in DFT, and was followed down on both sides. No barrier was searched for between the gas, the bound state and a path's own start. A lower path, or another reaction altogether, may exist.", "states": "All of these are r²SCAN+rVV10's, unless a key names another method. An atom's number is its place in the cell, and a bonded neighbour is any atom within about 1.3 times the sum of the covalent radii, which at a saddle can be a mere contact. Energies count from the surface before the step, with any arriving gas far away. An imaginary wavenumber is from DFT's curvature along a direction that the optimiser's model gave, so its size is a lower limit. Atoms' moments are Hirshfeld's. Where a molecule has no bound empty level, its LUMO is a state of its box. The dipole is the whole cell's, and is positive where its positive end is on top. Lists of vibrations hold the other atoms still, and so can give a smaller imaginary one. Positions are those of the molecule and the atoms that hold it, with the vacuum along +z."}, "known_errors": ["This method's transition states missed our check against measurements: r²SCAN+rVV10 put 18 of 19, mostly of small molecules on silicon and metals, lower against the gas than experiments do, and was off by 0.38 eV on average (76% of their mean size, or 3.7 decades in a rate at 250 °C), and rev-vdW-DF2 by 0.30 eV (59%). A second check judged r²SCAN+rVV10's mean errors by pass marks that we fixed beforehand. Its measurements are mostly of small molecules, and its desorptions mostly of weakly bound ones, near 200 K. The 55 free-energy barriers to desorption from metals were 22% off, mostly too high, which passes, but is no better than guessing one value for all (rev-vdW-DF2 was 30% off, mostly too low, and misses). Without Au and Ag r²SCAN+rVV10's error is 32%, which would miss. The 31 on bare oxides and graphite were 18% off, which passes (rev-vdW-DF2 was 29% off, and misses). The 20 prefactors of desorption were 1.5 decades off, mostly too high, which only just passes, but is no better than guessing one value for all. The 16 free-energy barriers to a first reaction on metals were 26% off, mostly too low, which misses (rev-vdW-DF2 was 26% off, mostly too low, and misses). The 14 free-energy barriers to a layer's decomposition on metals were 51% off, mostly too high, which misses, and is no better than guessing one value for all (rev-vdW-DF2 was 50% off, and misses). The worst was four times too high, in a perfect layer that left its fragments no free site, and 3 more layers gave no value. The 10 chances that a precursor reacts at a collision were 4.2 decades off, too high in 8, which misses, and is no better than guessing one value for all (rev-vdW-DF2 was 4.0 decades off, too high in 8, and misses). About half of those references are our estimates from the dose that saturates a face, whereas the calculation is for its best site. The 12 chances that H₂ or CH₄ reacts at a collision with a metal were 1.6 decades off, too high in 12, which passes (rev-vdW-DF2 was 1.0 decades off, too high in 10, and passes). The 43 full layers' densities were 27% off, which misses. On metals the outcome was right for 42 of 43 molecules that react on heating, and 18 of 27 that leave whole, which misses. Another 5 of its slowest cases hadn't ended. No rate was checked for a precursor of Mo, Ru or Hf, on a native oxide, or for any precursor on a layer.", "In r²SCAN+rVV10, 39 bound states moved by 0.02 eV on average (1% of the binding), and by 0.2 eV at most. The tops of 34 fastest reactions moved by 0.11 eV (11% of the barrier): four were lower by 0.1 to 0.5 eV, and three were higher, the worst by 0.8 and 1.2 eV. Once a slower reaction's top fell by 0.5 eV, which made it the fastest. Both searches share their potentials and their rules for sites, so they can miss the same path.", "Outside the rates, energies are electronic ones, extrapolated to no smearing, with no zero-point, thermal or entropy terms and no spin–orbit coupling. They hold for this slab and coverage, and the slab's size wasn't varied for this case.", "The face is one ideal slab, without steps, defects or impurities other than any that its description names, and it carries one such molecule in each cell.", "These are calculated steps on ideal slabs, and no forecast of whether or where a film grows, even where the methods agree. A rule that we built on such steps called 22 of 50 published cases of selective deposition rightly (44%), where always saying “no selectivity” gets 25.", "Our oxidised TiN ends in a closed, ordered layer, in which each O is bonded to three Ti, with no terminal OH or open Ti. In r²SCAN+rVV10 at 250 °C, eight inhibitors reacted 3 to 26 decades more slowly on it than on our amorphous TiO₂, so a real, disordered oxide on TiN may be far more reactive."], "doubts": ["The full, ordered layer is an idealised ending."], "binding": {"value": {"quantity": "adsorption energy, which is negative where it binds. With its sign turned it's the barrier to desorption, if none lies in the way of adsorption", "eV": {"r²SCAN+rVV10": -0.1, "optB88-vdW": -0.13, "rev-vdW-DF2": -0.1, "RPBE": 0.0}, "agreement": "The slab's 3 methods with dispersion agree on the sign, and span 0.03 eV, or 30% of r²SCAN+rVV10's value."}, "held_by": "no bond or hydrogen bond, going by distances", "shortest_distances_Å": {"its H to the face's H": 2.12}, "states": {"the surface alone": {"bonded_neighbours_Å": {"H89": "O88 0.97"}, "bader_charges_e": {"H89": 0.63}, "moments_muB": {"cell": 0.71, "H89": 0.0}, "work_function_eV": 5.44, "dipole_e_Å": 0.25}, "the free molecule": {"bonded_neighbours_Å": {"H118": "H119 0.74", "H119": "H118 0.74"}, "bader_charges_e": {"H118": 0.0, "H119": 0.0}, "homo_lumo_gap_eV": {"r²SCAN+rVV10": 10.91}}, "the bound molecule": {"bonded_neighbours_Å": {"H89": "O88 0.97", "H118": "H119 0.75", "H119": "H118 0.75"}, "bader_charges_e": {"H89": 0.63, "H118": 0.01, "H119": 0.0, "sum over the atoms from the gas": 0.01}, "moments_muB": {"cell": 0.73, "H89": 0.0, "H118": 0.0, "H119": 0.0}, "work_function_eV": 5.41, "dipole_e_Å": 0.26}}, "vibrations": {"method": "r²SCAN+rVV10, harmonic, with imaginary wavenumbers written as negative", "moving_atoms": "H2", "zero_point_energy_less_the_reactants_eV": 0.05, "wavenumbers_per_cm": [4361, 440, 229, 112, 83, 20]}, "positions_Å": "O88 5.18 -5.97 15.37; H89 5.20 -5.93 16.34; H118 5.50 -4.40 17.77; H119 5.95 -4.93 18.05"}, "reactions": [{"sort": "transfer of its hydrogen to the fragment's F", "equation": "WF₅* + H₂ → WHF₄* + HF", "reacting_bonds": {"where_the_path's_search_began": "at the grafted W, with the molecule's hydrogen going straight to the F", "bonds_to_form": ["H119–F114", "W112–H118"], "bonds_to_break": ["H118–H119"], "bonds_free_to_break_or_stay": ["W112–F114"]}, "outcome": "One saddle was found on the path.", "values": [{"quantity": "barrier, from the bound molecule to the highest saddle", "eV": {"r²SCAN+rVV10": 1.77, "optB88-vdW": 1.99, "rev-vdW-DF2": 1.93, "RPBE": 1.95}, "agreement": "The slab's 3 methods with dispersion span 0.22 eV, or 12% of r²SCAN+rVV10's value."}, {"quantity": "energy of the highest saddle, from the reactants apart", "eV": {"r²SCAN+rVV10": 1.67, "optB88-vdW": 1.86, "rev-vdW-DF2": 1.83, "RPBE": 1.95}, "agreement": "The slab's 3 methods with dispersion agree on the sign, and span 0.19 eV, or 11% of r²SCAN+rVV10's value. RPBE, without dispersion, has the same sign as r²SCAN+rVV10."}, {"quantity": "reaction energy with all the products on the surface, from the reactants apart", "eV": {"r²SCAN+rVV10": 1.15, "optB88-vdW": 1.29, "rev-vdW-DF2": 1.27, "RPBE": 1.12}, "agreement": "The slab's 3 methods with dispersion agree on the sign, and span 0.14 eV, or 12% of r²SCAN+rVV10's value. RPBE, without dispersion, has the same sign as r²SCAN+rVV10."}, {"quantity": "reaction energy with the by-product in the gas, from the reactants apart", "eV": {"r²SCAN+rVV10": 1.29, "optB88-vdW": 1.41, "rev-vdW-DF2": 1.37, "RPBE": 1.13}, "agreement": "The slab's 3 methods with dispersion agree on the sign, and span 0.12 eV, or 9% of r²SCAN+rVV10's value. RPBE, without dispersion, has the same sign as r²SCAN+rVV10."}, {"quantity": "desorption energy of the by-product, which includes the surface's relaxation afterwards, with no barrier searched for", "eV": {"r²SCAN+rVV10": 0.14, "optB88-vdW": 0.12, "rev-vdW-DF2": 0.1, "RPBE": 0.01}, "agreement": "The slab's 3 methods with dispersion agree on the sign, and span 0.04 eV, or 29% of r²SCAN+rVV10's value."}], "states": [{"state": "the path's start", "is": "a minimum", "energy_eV": -0.05, "lengths_Å": {"H119–F114": 4.95, "W112–H118": 4.25, "H118–H119": 0.75, "W112–F114": 1.86}}, {"state": "the saddle", "is": "a saddle", "energy_eV": 1.67, "lengths_Å": {"H119–F114": 1.13, "W112–H118": 1.83, "H118–H119": 1.02, "W112–F114": 2.16}, "angles_deg": {"H118–H119–F114": 147, "W112–F114–H119": 67, "H119–H118–W112": 85, "F114–W112–H118": 61}, "imaginary_wavenumber_per_cm": 505, "bonded_neighbours_Å": {"W112": "H118 1.83, H119 2.02, F116 1.88, F115 1.88, F117 1.88, F113 1.90, F114 2.16, O91 2.17", "F114": "H119 1.13, W112 2.16", "H118": "W112 1.83", "H119": "F114 1.13, W112 2.02"}, "bader_charges_e": {"W112": 2.93, "F114": -0.66, "H118": -0.33, "H119": 0.52}, "moments_muB": {"cell": 0.96, "W112": 0.73, "F114": 0.01, "H118": 0.0, "H119": 0.0}, "work_function_eV": 5.02, "dipole_e_Å": 0.46}, {"state": "the path's end", "is": "a minimum", "energy_eV": 1.15, "lengths_Å": {"H119–F114": 0.93, "W112–H118": 1.71, "H118–H119": 1.81, "W112–F114": 3.67}, "bonded_neighbours_Å": {"W112": "H118 1.71, F115 1.83, F113 1.84, F117 1.92, F116 1.93, O91 2.18", "F114": "H119 0.93", "H118": "W112 1.71", "H119": "F114 0.93"}, "bader_charges_e": {"W112": 2.81, "F114": -0.73, "H118": -0.34, "H119": 0.71}, "moments_muB": {"cell": 0.99, "W112": 0.8, "F114": 0.0, "H118": 0.01, "H119": 0.0}, "work_function_eV": 5.78, "dipole_e_Å": 0.07}, {"state": "the surface after the step", "is": "a minimum", "lengths_Å": {"W112–H118": 1.69}, "bonded_neighbours_Å": {"W112": "H118 1.69, F115 1.83, F113 1.84, F116 1.93, F117 1.93, O91 2.23", "H118": "W112 1.69"}, "bader_charges_e": {"W112": 2.78, "H118": -0.3}, "moments_muB": {"cell": 1.0, "W112": 0.81, "H118": 0.01}, "work_function_eV": 5.29, "dipole_e_Å": 0.32}, {"state": "the leaving gas", "is": "a molecule of HF", "lengths_Å": {"H119–F114": 0.92}, "bonded_neighbours_Å": {"F114": "H119 0.92", "H119": "F114 0.92"}, "bader_charges_e": {"F114": -0.72, "H119": 0.72}, "homo_lumo_gap_eV": {"r²SCAN+rVV10": 9.74}}], "vibrations_at_its_top": {"method": "r²SCAN+rVV10, harmonic, with imaginary wavenumbers written as negative", "moving_atoms": "H2F2W", "zero_point_energy_less_the_reactants_eV": 0.13, "wavenumbers_per_cm": [1923, 1886, 1298, 988, 653, 607, 406, 310, 277, 226, 195, 179, 113, 93, -500]}, "positions_Å": {"the saddle": "W112 5.12 0.00 17.66; F114 4.05 0.03 19.54; H118 6.08 0.05 19.22; H119 5.17 0.05 19.67", "the surface after the step": "O91 5.17 -0.03 15.40; W112 5.16 -0.26 17.62; F113 5.12 -2.08 17.87; F115 5.21 1.57 17.59; F116 3.24 -0.37 17.56; F117 7.08 -0.46 17.58; H118 5.16 -0.04 19.30"}}], "rates": {"about": "Rates are by transition-state theory, from each named method's energies on r²SCAN+rVV10's structures, with a value for each temperature. The spread is the range of the methods' logarithms. rev-vdW-DF2 and optB88-vdW are close kin, so their agreement shows little. Gases are ideal, with their translation, rigid rotation, symmetry number and spin. Calculated vibrations are r²SCAN+rVV10's harmonic ones, of the whole molecule and of the surface's light atoms that it engages. A small imaginary one counts as real, and any under 50 cm⁻¹ is raised to that. Every site is taken to cover 0.2 nm², to match the calculated one, to ignore its neighbours and to trap each molecule that strikes it while it's empty. Desorption follows from that by detailed balance. “At once” marks a constant over kT/h, about 10¹³ s⁻¹, where this theory fails and no spread is given. A reaction's rate is how fast an unreacted site is converted for good, if that were its only reaction. A product can fall back until its by-product leaves, or until a further step uses it up, which is assumed to take a second. Only the time that a site spends unreacted is counted, so a rate can exceed that step's. The rate includes the wait for a molecule, so it can't exceed the collisions, and methods that all reach that limit may still differ on the barrier. Tunnelling, other conformers and a weakly bound molecule's free gliding are left out, so the spread isn't the whole error. These are single steps on an ideal face, and not rates of growth.", "celsius": [150, 250, 350, 450], "gas_pressure_Pa": 10, "log10_collisions_with_a_site_per_second": [5.3, 5.2, 5.2, 5.1], "the_whole_molecule": {"vibrations": "calculated", "entropy_of_adsorption_J_per_mol_K_at_250_C_and_1_bar": -64, "desorption": {"log10_prefactor_per_second_at_250_C": 12.3, "arrhenius_activation_energy_eV_at_250_C": {"r²SCAN+rVV10": 0.01, "rev-vdW-DF2": 0.01, "optB88-vdW": 0.03}, "log10_rate_constant_per_second": {"r²SCAN+rVV10": [12.2, 12.3, 12.3, 12.2], "rev-vdW-DF2": [12.2, 12.2, 12.2, 12.2], "optB88-vdW": [11.9, 12.0, 12.0, 12.0], "spread": [0.3, 0.3, 0.3, 0.2]}}, "log10_share_of_sites_taken_if_it_did_not_react": {"r²SCAN+rVV10": [-7.0, -7.0, -7.1, -7.1], "rev-vdW-DF2": [-6.9, -7.0, -7.1, -7.1], "optB88-vdW": [-6.6, -6.8, -6.9, -6.9], "spread": [0.4, 0.2, 0.2, 0.2]}}, "reactions": [{"equation": "WF₅* + H₂ → WHF₄* + HF", "vibrations": "calculated", "over_its_transition_state_from_the_bound_molecule": {"log10_prefactor_per_second_at_250_C": 9.7, "arrhenius_activation_energy_eV_at_250_C": {"r²SCAN+rVV10": 1.75, "rev-vdW-DF2": 1.92, "optB88-vdW": 1.98}, "log10_rate_constant_per_second": {"r²SCAN+rVV10": [-11.2, -7.2, -4.5, -2.5], "rev-vdW-DF2": [-13.1, -8.7, -5.8, -3.7], "optB88-vdW": [-13.8, -9.3, -6.3, -4.1], "spread": [2.6, 2.1, 1.8, 1.6]}}, "log10_reverse_rate_constant_per_second": {"r²SCAN+rVV10": [5.4, 6.4, 7.1, 7.6], "rev-vdW-DF2": [4.9, 6.0, 6.8, 7.3], "optB88-vdW": [4.8, 5.9, 6.7, 7.2], "spread": [0.6, 0.5, 0.4, 0.4]}, "desorption_of_its_by_product": "at once", "log10_chance_that_a_colliding_molecule_reacts_before_it_leaves": {"r²SCAN+rVV10": [-23.4, -19.4, -16.7, -14.8], "rev-vdW-DF2": [-25.3, -21.0, -18.0, -15.9], "optB88-vdW": [-25.7, -21.3, -18.3, -16.1], "spread": [2.3, 1.9, 1.6, 1.3]}, "log10_rate_per_site_per_second": {"r²SCAN+rVV10": [-18.2, -14.2, -11.6, -9.6], "rev-vdW-DF2": [-20.1, -15.8, -12.9, -10.7], "optB88-vdW": [-20.5, -16.1, -13.1, -11.0], "spread": [2.3, 1.9, 1.5, 1.4]}}]}, "notes_on_the_results": {"doubts": ["The fragment is taken as given. By r²SCAN+rVV10 at 250 °C and 10 Pa it forms at 10^3.1 s⁻¹ for each site."]}, "run_times": ["r²SCAN+rVV10 relaxation, with the learned potential PET-MAD choosing the steps, 5 runs (117 to 119 atoms): 1,015 to 2,479 s each on 32 vCPUs (Intel Xeon).", "r²SCAN+rVV10 single point, with a search for lower electronic states, 8 runs (117 to 119 atoms): 525 to 1,691 s each on 32 vCPUs (AMD EPYC, Intel Xeon).", "r²SCAN+rVV10 relaxation of a molecule in the DFT code, with the learned potential PET-MAD choosing the steps, 2 runs (2 atoms): 11 to 25 s each on 8 vCPUs (AMD EPYC).", "r²SCAN+rVV10 single point of a molecule in the DFT code, with a search for lower electronic states, 2 runs (2 atoms): 14 to 58 s each on 8 vCPUs (AMD EPYC, Intel Xeon).", "search for the step's paths with the learned potential PET-MAD and D3(BJ) (119 atoms): 3,378 s on 16 vCPUs (Intel Xeon).", "r²SCAN+rVV10 search for saddles and their ends in the DFT code, with the learned potential PET-MAD choosing the steps (119 atoms): 15,546 s on 32 vCPUs (Intel Xeon).", "anneals by molecular dynamics, and relaxations with a learned potential, and not DFT (117 atoms): 45 s on one shared H100.", "rev-vdW-DF2 single point of a molecule in the DFT code, with a search for lower electronic states, 2 runs (2 atoms): 10 to 11 s each on 8 vCPUs (AMD EPYC).", "optB88-vdW single point of a molecule in the DFT code, with a search for lower electronic states, 2 runs (2 atoms): 9 to 10 s each on 8 vCPUs (AMD EPYC).", "RPBE single point of a molecule in the DFT code, with a search for lower electronic states, 2 runs (2 atoms): 6 s each on 8 vCPUs (AMD EPYC).", "rev-vdW-DF2 single point, with a search for lower electronic states (117 atoms): 241 s on 32 vCPUs (AMD EPYC).", "optB88-vdW single point, with a search for lower electronic states (117 atoms): 201 s on 32 vCPUs (AMD EPYC).", "RPBE single point, with a search for lower electronic states (117 atoms): 211 s on 32 vCPUs (AMD EPYC).", "rev-vdW-DF2 single points on 4 structures in the DFT code, with a search for lower electronic states (119 atoms): 2,314 s on 32 vCPUs (Intel Xeon).", "optB88-vdW single points on 4 structures in the DFT code, with a search for lower electronic states (119 atoms): 2,133 s on 32 vCPUs (Intel Xeon).", "RPBE single points on 4 structures in the DFT code, with a search for lower electronic states (119 atoms): 1,089 s on 32 vCPUs (AMD EPYC).", "r²SCAN+rVV10 force constants by finite differences in the DFT code, 6 runs (117 to 119 atoms): 720 to 2,384 s each on 32 vCPUs (AMD EPYC, Intel Xeon).", "r²SCAN+rVV10 force constants by finite differences in the DFT code, 2 runs (2 atoms): 23 to 36 s each on 8 vCPUs (AMD EPYC)."]}